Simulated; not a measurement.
{"step": "SiH2Br* → SiHBr* + H*", "face": "ScSi(010)", "about": "Part of a network of reactions for the thermal atomic layer deposition of ScSi on itself. The slab was cut from the crystal at rev-vdW-DF2's lattice (a = 3.975, b = 9.870, c = 3.658 Å), and is 7.6 Å thick, with its lowest 50% of atoms held and Sc and Si outermost. In rev-vdW-DF2 it had the lowest surface energy of 26 endings of 9 low-index faces that aren't polar, each in its smallest cell, at chemical potentials midway between those of the film's equilibria with its two neighbouring solids. In rev-vdW-DF2's tests of this slab with Cl, CO and an adatom, a finer k-mesh than the energies' moved an energy of adsorption by up to 0.01 eV (0.6%), a wider cell (where the site was the same) by 0.007 eV (0.3%), and more held layers by 0.02 eV (1.1%), where the percentages are of those energies' mean size. Its low work function can bring the program's warning of density in the vacuum, but 7.5 Å more vacuum moved the energies of HN(CH₃)₂, CH₃ and Br by at most 0.001 eV (0.1% of their binding).", "method": "Plane-wave PAW DFT in our DFT code. rev-vdW-DF2 made the structures and vibrations, from starts that learned potentials proposed, and r²SCAN+rVV10, optB88-vdW and RPBE are single points on those structures. optB88-vdW is close kin to rev-vdW-DF2, so their agreement shows little, and RPBE has no dispersion, so it binds large fragments too weakly. A star marks what is adsorbed. Each fragment is alone in its cell on a clean face, where a film that grows is crowded and rough. Energies are electronic, with no zero-point energy unless they say so. The slab is Sc32Si32, with its lowest 32 atoms held, in a cell of 1.16 nm² by 25 Å, with a dipole correction. Its k-mesh is 2×2 shifted for structures and 3×3 for energies, which are extrapolated from a Gaussian smearing of 0.2 eV. Each energy had a search for lower electronic states. rev-vdW-DF2's also tested for a magnet, and the other methods have spin only where it found one. Wavenumbers are with the slab held still, so by the reduced mass the stretch of a bond to one of its atoms is too low, by up to about half where that atom is much the lighter. Reactants and products are each at their lowest found, and apart, from runs that aren't among those timed here. Atoms count as bonded within 1.22 times the sum of their covalent radii plus 0.1 Å, and hollows of different stacking aren't told apart.", "search": "The learned potential PET-MAD began 36 scans and 80 guesses with the bonds half made, and refined the lowest, which it also tried at 24 other places. Another learned potential climbed from 32 copies of the lowest tops. A second search began from a low pose of SiH2Br* that DFT had relaxed, and DFT also tried pulling that apart. DFT tried 2 of the lowest paths, and a lower one may exist. Moves between sites and conformers are taken to be faster than the step. One calculator jumped between all these structures, which is the likely cause of any warning on its trajectory's energy.", "known_errors": ["Against 15 barriers of small molecules on Ru, Rh, Ir and NiAl, derived from measurements (three are those of functionals that match molecular beams, one of them RPBE), the mean absolute error was 0.41 eV (46% of the mean size) in rev-vdW-DF2, 0.50 (55%) in r²SCAN+rVV10, 0.35 (39%) in optB88-vdW and 0.16 (18%) in RPBE. On average rev-vdW-DF2 put the 7 from the gas 0.56 eV (77%) too low, the 5 splittings on the surface 0.29 eV (31%) too low and the 3 recombinations 0.28 eV (22%) too high. In rev-vdW-DF2, 29 differences between them of over 0.2 eV (0.87 on average) were 58% off, and 86% had the right sign. So rev-vdW-DF2 missed our pass mark (0.2 eV and 25%, with differences under 50% off and 85% right in sign). RPBE met it. Trends between faces are barely tested. No measured case had a halogen, a precursor or a large ligand, or was on Mo or a silicide.", "A random 162 steps were searched again on PET-MAD alone, about three times as hard and from another seed. In rev-vdW-DF2 its top was over 0.1 eV lower (about 14% of a typical barrier) in 24, and that much higher in 11. Only 10 of the lower ones were converged saddles that lead to the products, and those were at most 0.5 eV lower.", "As a test of the program alone, VASP made r²SCAN+rVV10 single points on the same structures for 1099 steps of smaller fragments without spin. Its barriers differed from our DFT code's by a mean 0.004 eV (0.6% of their mean size), and by at most 0.03."], "outcome": "The top is a saddle that was converged on DFT's forces, with a negative curvature along its mode. DFT relaxations from its two sides gave the structures before and after it. Those could stop at 0.05 eV/Å, so either may be a shelf and no true minimum.", "top_above_the_reactants_eV": {"rev-vdW-DF2": 0.58, "r²SCAN+rVV10": 0.64, "optB88-vdW": 0.63, "RPBE": 0.61, "range": "0.06 eV, 10% of their mean size (0.06 eV without RPBE)"}, "reaction_energy_eV": {"rev-vdW-DF2": 0.71, "r²SCAN+rVV10": 0.67, "optB88-vdW": 0.71, "RPBE": 0.32, "range": "0.39 eV, 65% of their mean size (0.04 eV without RPBE)", "signs": "agree"}, "rates": {"about": "By transition-state theory, at kT/h over the highest in free energy of the top and the two sides, with no tunnelling, diffusion or count of equivalent paths. Where two fragments meet, a constant is per site, and is to be multiplied by both coverages. The adsorbate's atoms vibrate harmonically on a rigid slab, with imaginary modes and those under 50 cm⁻¹ raised to that, which understates the entropy of what is loosely bound.", "°C": [200, 300, 400], "forward": {"rev-vdW-DF2_zero_point_change_to_the_top_eV": -0.06, "rev-vdW-DF2_prefactor_over_the_top_at_300_°C_per_s": "1.7e+12", "log10_rate_constant_per_s": {"rev-vdW-DF2": [6.0, 7.3, 8.2], "r²SCAN+rVV10": [6.1, 7.2, 7.9], "optB88-vdW": [5.9, 7.2, 8.0], "RPBE": [6.4, 7.4, 8.1], "range": [0.5, 0.2, 0.3], "range_without_RPBE": [0.2, 0.1, 0.3]}}, "backward": {"rev-vdW-DF2_zero_point_change_to_the_top_eV": -0.01, "rev-vdW-DF2_prefactor_over_the_top_at_300_°C_per_s": "1.9e+12", "log10_rate_constant_per_s": {"rev-vdW-DF2": [13.0, 13.1, 13.1], "r²SCAN+rVV10": [12.7, 12.6, 12.6], "optB88-vdW": [13.0, 13.1, 13.0], "RPBE": [9.3, 9.8, 10.2], "range": [3.7, 3.3, 2.9], "range_without_RPBE": [0.3, 0.5, 0.5]}}}, "in_rev-vdW-DF2": {"apart": {"SiH2Br*": "Si to 2 Sc and 1 Si; H to 1 Sc; Br to 2 Sc", "H*": "H to 2 Sc", "SiHBr*": "Si to 4 Sc and 1 Si"}, "along_the_path": {"before": {"eV_against_the_top_on_the_structures_mesh": 0.0, "parting_Si1–H3_Å": 1.79, "bonded": "Si to 4 Sc and 1 Si; H to 2 Sc (×2); Br to 2 Sc"}, "top": {"eV_against_the_top_on_the_structures_mesh": 0.0, "parting_Si1–H3_Å": 1.89, "bonded": "Si to 4 Sc and 1 Si; H to 1 Sc; H to 2 Sc; Br to 2 Sc"}, "after": {"eV_against_the_top_on_the_structures_mesh": -0.14, "parting_Si1–H3_Å": 2.46, "bonded": "Si to 2 Sc and 1 Si; H to 1 Sc; H to 2 Sc; Br to 1 Sc"}}, "at_the_top": {"bonds_to_the_slab_Å": {"Si1–Si(s)": [2.43], "Si1–Sc(s)": [2.74, 2.81, 3.3, 3.32], "H2–Sc(s)": [2.08], "H3–Sc(s)": [2.1, 2.16], "Br4–Sc(s)": [2.97, 3.11]}, "own_bonds_Å": {"Si1–H2": 1.71, "Si1–H3": 1.89, "Si1–Br4": 2.49}, "bader_charge_e": -1.32, "bader_charges_e": {"Si1": 0.56, "H2": -0.64, "H3": -0.56, "Br4": -0.67}, "work_function_eV": {"clean": 2.93, "with_it": 3.44}, "d_band_centre_of_the_bonded_atoms_when_clean_eV": 1.38, "largest_move_of_a_slab_atom_Å": 0.31, "wavenumbers_cm-1": "34 54 73 162 203 273 399 663 806 979 1043 1147", "structure_Å": "Si1 0.00 0.00 1.65; H2 1.39 -1.00 1.54; H3 -1.01 1.57 1.39; Br4 1.65 1.64 2.53; Si(s) 0.37 0.38 -0.72; Sc(s) 0.12 2.94 0.15; Sc(s) 2.94 0.39 0.16; Sc(s) -2.24 0.43 0.12; Sc(s) 0.59 -2.25 0.07"}}, "notes": ["In rev-vdW-DF2, optB88-vdW the top lies below the reactants or the products, so the barrier is only the rise to the higher of those."], "doubts": ["Some of these results are doubtful; see the notes after them."], "notes_on_the_results": {"doubts": ["SiH2Br* is 0.57 eV higher in rev-vdW-DF2 in the lowest pose found with no bond past the usual limit.", "On a rigid slab the saddle has no imaginary mode, so its lowest one is left out of the rates.", "The minimum just after the top lies 0.21 eV below the products apart, so the way back from there is that much higher."]}, "run_times": ["a search for a fragment's poses with the learned potential PET-MAD (68 atoms): 145 s on 16 vCPUs (AMD EPYC).", "a search for a step's saddles with the learned potential PET-MAD, 2 runs (68 atoms): 835 to 3,622 s each on 16 vCPUs (AMD EPYC, Intel Xeon).", "rev-vdW-DF2 search for a saddle and its ends in our DFT code, with the learned potential PET-MAD choosing the steps, 4 runs (68 atoms): 287 to 1,398 s each on 16 vCPUs (AMD EPYC, Intel Xeon).", "rev-vdW-DF2 relaxation of a slab in our DFT code (64 atoms): 66 s on 16 vCPUs (Intel Xeon).", "rev-vdW-DF2 single point on a slab in our DFT code, with a search for lower electronic states, 3 runs (64 to 68 atoms): 26 to 242 s each on 16 vCPUs (AMD EPYC, Intel Xeon).", "r²SCAN+rVV10 single point on a slab in our DFT code, with a search for lower electronic states, 2 runs (64 to 68 atoms): 90 to 99 s each on 16 vCPUs (AMD EPYC).", "optB88-vdW single point on a slab in our DFT code, with a search for lower electronic states, 2 runs (64 to 68 atoms): 34 to 40 s each on 16 vCPUs (AMD EPYC).", "RPBE single point on a slab in our DFT code, with a search for lower electronic states, 2 runs (64 to 68 atoms): 38 to 48 s each on 16 vCPUs (AMD EPYC, Intel Xeon).", "searches for saddles and their ends with a learned potential, and not DFT (68 atoms): 19 s on one shared H100.", "rev-vdW-DF2 force constants of an adsorbate by finite differences in our DFT code (68 atoms): 415 s on 16 vCPUs (Intel Xeon)."]}